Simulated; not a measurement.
{"formula": "Li6Gd(BO3)3", "space_group": "P2_1/c", "property": "electric field gradients and quadrupole couplings", "method": {"name": "r²SCAN", "program": "dft", "known_error": "In our tests on 74 crystals, none a known magnet or with a U, 83 quadrupole couplings lay typically 10% from the measured ones, but small ones can be far off, and in four salts with nearly degenerate d orbitals Fe's Mössbauer splittings were mostly 1.6 to 3 times too large."}, "notes": ["The gradients are for atoms at rest. Vzz is the tensor's principal value of largest size. A coupling is the size of eQVzz/h, for the isotope's tabulated quadrupole moment Q (Stone, IAEA, INDC(NDS)-0833, 2021). A site's number counts its element's sites in the structure's order.", "Spin–orbit coupling is left out, which can move the gradients at and beside Gd. In our tests it moved some heavy elements' by next to nothing, and Bi's in Bi₂Se₃ by over half.", "The gradient at Gd is less sure than the known error says: in our tests on three metals, Gd's was 0.4 to 1.6 times the measured one.", "The gradients are those of the magnetic state, whose order, uneven filling of the orbitals or slight distortion can give a site a gradient or an asymmetry that the structure's symmetry forbids. Where it makes a site's atoms differ, the largest is given. An NQR line leaves out the hyperfine field of that order, which would split it.", "The remaining notes are on the crystal's structure and ground state.", "The gap in r²SCAN is typically 20 to 30% too narrow, by our tests.", "r²SCAN can choose the wrong magnetic order, or give one to a crystal that really has none."], "caution": "Some of these results are doubtful; see the notes after them.", "values": {"sites": {"Li1": {"Vzz_1e21_V_per_m2": 0.135, "asymmetry": 0.14, "isotope": "7Li", "quadrupole_coupling_size_MHz": 0.131, "highest_NQR_line_MHz": 0.065}, "Li2": {"Vzz_1e21_V_per_m2": 0.2, "asymmetry": 0.71, "isotope": "7Li", "quadrupole_coupling_size_MHz": 0.198, "highest_NQR_line_MHz": 0.107}, "Li3": {"Vzz_1e21_V_per_m2": 0.17, "asymmetry": 0.57, "isotope": "7Li", "quadrupole_coupling_size_MHz": 0.164, "highest_NQR_line_MHz": 0.087}, "Li4": {"Vzz_1e21_V_per_m2": 0.164, "asymmetry": 0.26, "isotope": "7Li", "quadrupole_coupling_size_MHz": 0.159, "highest_NQR_line_MHz": 0.08}, "Li5": {"Vzz_1e21_V_per_m2": 0.24, "asymmetry": 0.73, "isotope": "7Li", "quadrupole_coupling_size_MHz": 0.234, "highest_NQR_line_MHz": 0.127}, "Li6": {"Vzz_1e21_V_per_m2": 0.21, "asymmetry": 0.99, "isotope": "7Li", "quadrupole_coupling_size_MHz": 0.199, "highest_NQR_line_MHz": 0.114}, "Gd": {"Vzz_1e21_V_per_m2": 9.14, "asymmetry": 0.31, "isotope": "155Gd", "quadrupole_coupling_size_MHz": 281, "highest_NQR_line_MHz": 142}, "B1": {"Vzz_1e21_V_per_m2": 2.7, "asymmetry": 0.12, "Vzz_axis": "at 90° to its shortest bond (to O)", "isotope": "11B", "quadrupole_coupling_size_MHz": 2.65, "highest_NQR_line_MHz": 1.33}, "B2": {"Vzz_1e21_V_per_m2": 2.68, "asymmetry": 0.16, "Vzz_axis": "at 90° to its shortest bond (to O)", "isotope": "11B", "quadrupole_coupling_size_MHz": 2.63, "highest_NQR_line_MHz": 1.32}, "B3": {"Vzz_1e21_V_per_m2": 2.73, "asymmetry": 0.16, "Vzz_axis": "at 89° to its shortest bond (to O)", "isotope": "11B", "quadrupole_coupling_size_MHz": 2.68, "highest_NQR_line_MHz": 1.34}, "O1": {"Vzz_1e21_V_per_m2": -5.46, "asymmetry": 0.77, "isotope": "17O", "quadrupole_coupling_size_MHz": 3.38, "highest_NQR_line_MHz": 0.929}, "O2": {"Vzz_1e21_V_per_m2": -5.21, "asymmetry": 0.8, "isotope": "17O", "quadrupole_coupling_size_MHz": 3.22, "highest_NQR_line_MHz": 0.88}, "O3": {"Vzz_1e21_V_per_m2": -5.09, "asymmetry": 0.83, "isotope": "17O", "quadrupole_coupling_size_MHz": 3.15, "highest_NQR_line_MHz": 0.857}, "O4": {"Vzz_1e21_V_per_m2": 4.28, "asymmetry": 1.0, "isotope": "17O", "quadrupole_coupling_size_MHz": 2.65, "highest_NQR_line_MHz": 0.7}, "O5": {"Vzz_1e21_V_per_m2": -5.27, "asymmetry": 0.8, "isotope": "17O", "quadrupole_coupling_size_MHz": 3.26, "highest_NQR_line_MHz": 0.891}, "O6": {"Vzz_1e21_V_per_m2": 5.0, "asymmetry": 0.97, "isotope": "17O", "quadrupole_coupling_size_MHz": 3.09, "highest_NQR_line_MHz": 0.822}, "O7": {"Vzz_1e21_V_per_m2": -4.81, "asymmetry": 0.86, "isotope": "17O", "quadrupole_coupling_size_MHz": 2.98, "highest_NQR_line_MHz": 0.805}, "O8": {"Vzz_1e21_V_per_m2": -6.08, "asymmetry": 0.55, "isotope": "17O", "quadrupole_coupling_size_MHz": 3.76, "highest_NQR_line_MHz": 1.07}, "O9": {"Vzz_1e21_V_per_m2": 4.62, "asymmetry": 0.91, "isotope": "17O", "quadrupole_coupling_size_MHz": 2.86, "highest_NQR_line_MHz": 0.768}}}, "structure": {"cell": {"a": 7.207, "b": 16.4, "c": 6.672, "beta": 105.39}, "sites": [["Li", "4e", 0.0588, 0.2042, 0.0479], ["Li", "4e", 0.0463, 0.5298, 0.1704], ["Li", "4e", 0.1933, 0.0346, 0.0556], ["Li", "4e", 0.2141, 0.7056, 0.8664], ["Li", "4e", 0.362, 0.5518, 0.9193], ["Li", "4e", 0.4288, 0.5031, 0.3243], ["Gd", "4e", 0.4194, 0.1898, 0.8477], ["B", "4e", 0.058, 0.1142, 0.6882], ["B", "4e", 0.2121, 0.6199, 0.4981], ["B", "4e", 0.4158, 0.1344, 0.3382], ["O", "4e", 0.0351, 0.5874, 0.4126], ["O", "4e", 0.0738, 0.1971, 0.726], ["O", "4e", 0.1072, 0.5772, 0.9245], ["O", "4e", 0.221, 0.0676, 0.7707], ["O", "4e", 0.2368, 0.7015, 0.5544], ["O", "4e", 0.3472, 0.1839, 0.1667], ["O", "4e", 0.3777, 0.5729, 0.538], ["O", "4e", 0.4135, 0.0521, 0.3236], ["O", "4e", 0.5035, 0.6728, 0.9733]], "relaxed_in": "r²SCAN", "starting_structure": "a measured one from the Crystallography Open Database"}, "ground_state": {"method": "r²SCAN", "program": "dft", "energy_above_hull_meV_per_atom": 6, "magnetic_order": "antiferromagnetic", "kind_of_order_is_decided_in_this_method": false}, "notes_on_the_results": {"notes": ["By Löwdin's projections, B1's p orbital along the axis of Vzz holds 0.57 electrons, and the two across it 0.66 each on average; B2's p orbital along the axis of Vzz holds 0.58 electrons, and the two across it 0.66 each on average; B3's p orbital along the axis of Vzz holds 0.55 electrons, and the two across it 0.65 each on average. These counts move charge from anions to cations, so they compare only between sites with like neighbours, and to about 0.03 electron. In our tests an imbalance of under 0.2 electron followed the gradient poorly.", "Where the asymmetry is near 1, Vzz's sign and axis say little.", "The remaining notes are on the crystal's structure and ground state.", "The magnetic order is undecided, since the lowest states are too close to rank with confidence.", "The gap depends on the order: in r²SCAN and on the same k-points, another state, with a net moment of 3.5 μB per formula unit, has a gap that is 0.06 eV narrower."]}, "run_times": {"this_property": ["r²SCAN single point with electric field gradients (76 atoms, 60 k-points, spin-polarised): 5.0 min on 16 vCPUs (AMD EPYC).", "r²SCAN single point (76 atoms, 60 k-points, spin-polarised): 7.5 min on 16 vCPUs (AMD EPYC).", "Together these used 3.3 vCPU-hours."]}}